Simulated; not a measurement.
{"formula": "La4Se3S", "space_group": "Cmmm", "property": "surface energy and work function", "of": {"face": "(1 1 0)", "termination": "half a plane of Se, with 2 La at 1.81 Å beneath it as cut"}, "method": {"name": "r²SCAN+rVV10 on a slab", "program": "dft", "known_error": "In our r²SCAN tests, work functions were 0.2 eV too low on average and up to 0.7 (37 faces of 16 crystals), and five elements' mean surface energies within 21% of measurement; compounds' are untested."}, "notes": ["The surface stress is rough: in our test on one face of a metal, it went from 0.8 to 1.9 N/m with the mesh and the thickness.", "The cut leaves half of one plane on each side, and a face that ends in a whole plane can have very different values.", "The cut breaks 19.1 La–Se (3.02 to 3.10 Å) bonds per nm², for the two new faces together.", "The slab is bare and stoichiometric. A learned potential (PET-OMat) chose its cut and starting positions, from which r²SCAN+rVV10 relaxed it. A reconstruction may have been missed, and no other thickness was tried."], "structure": {"cell": {"a": 8.543, "b": 12.057, "c": 4.257}, "sites": [["La", "4g", 0.2364, 0, 0], ["La", "4j", 0, 0.2428, 0.5], ["Se", "2c", 0.5, 0, 0.5], ["Se", "4e", 0.25, 0.25, 0], ["S", "2d", 0, 0, 0.5]], "relaxed_in": "r²SCAN+rVV10", "starting_structure": "a calculated one from the Alexandria database", "slab": {"atoms": 32, "thickness_A": 13.9, "surface_cell": {"a": 7.39, "b": 8.51, "gamma": 90.0}}}, "values": {"surface_energy_J_per_m2": 1.29, "work_function_eV": 4.1, "tensile_surface_stress_averaged_over_directions_N_per_m": 0.6, "outer_atoms_move_out_from_slab_middle_A": {"Se": -0.11}}, "ground_state": {"method": "r²SCAN+rVV10", "program": "dft", "energy_above_hull_meV_per_atom": 3, "magnetic_order": "none"}, "notes_on_the_results": {"notes": ["Another cut of this face gives 1.41 J/m², as the mean of its two sides.", "Another cut of this face gives 1.35 J/m², as the mean of its two sides."]}, "run_times": {"this_property": ["The learned potential PET-OMat, first guess at the structure, which DFT may not use (8 atoms): 10 s on 4 vCPUs (AMD EPYC).", "The learned potential PET-OMat, screening and relaxations of candidate slabs, 3 runs (at most 112 atoms): from 31 s (1 face) to 2.0 min (13 faces) on 16 vCPUs (AMD EPYC), summing to 3.0 min.", "r²SCAN+rVV10 relaxation in a fixed cell, 5 runs (cell with vacuum): from 28 s (32 atoms, 25 k-points, 5 steps) to 3.0 min (32 atoms, 27 k-points, 6 steps) on 16 vCPUs, summing to 6.2 min.", "r²SCAN+rVV10 single point, 10 runs: from 23 s (8 atoms, 1,001 k-points) to 1.8 min (32 atoms, 56 k-points, cell with vacuum) on 16 vCPUs, summing to 8.3 min.", "Together these used 4.7 vCPU-hours.", "These runs were for 5 cuts of its faces together."]}}